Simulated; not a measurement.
{"formula": "AgBiSnTe3", "space_group": "P2_1/m", "property": "point defect", "of": {"defect": "Te vacancy", "site": ["Te", "2e", 0.729, 0.25, 0.9814]}, "method": {"name": "HSE06 supercell at one k-point, with the atoms held where r²SCAN+rVV10 left them after a search in PBEsol, and corrected for its size", "program": "VASP 6.6.1, with our DFT code for the band gap and the permittivities, and pydefect 0.10.1 for the correction", "known_error": "Seven anion vacancies' levels were 0.5 eV from measured ones on average."}, "notes": ["Only the nearest neighbours are listed, so longer bonds may be left out.", "The remaining notes are on the crystal's structure and ground state.", "The ground state's two gaps alone don't show whether spin–orbit coupling has inverted the bands.", "r²SCAN+rVV10 puts Cu's and Ag's filled d levels too high, so such a compound's gap is typically 0.6 to 1.1 eV too narrow, and can close.", "With spin–orbit coupling a gap in r²SCAN+rVV10 is usually too narrow, unless the bands are inverted, so it needn't be nearer the real one than the gap without."], "caution": "Some of these results are doubtful; see the notes after them.", "structure": {"cell": {"a": 8.696, "b": 4.34, "c": 9.998, "beta": 101.58}, "sites": [["Ag", "2e", 0.0698, 0.25, 0.0822], ["Bi", "2e", 0.6797, 0.25, 0.6425], ["Sn", "2e", 0.1999, 0.25, 0.7872], ["Te", "2e", 0.0738, 0.25, 0.3644], ["Te", "2e", 0.5838, 0.25, 0.3352], ["Te", "2e", 0.729, 0.25, 0.9814]], "relaxed_in": "r²SCAN+rVV10", "starting_structure": "a calculated one from the Alexandria database"}, "values": {"host_band_gap_eV": 0.89, "stable_charges": [2, 0], "further_charges_may_be_stable": true, "transition_levels": [{"charges": "+2/0", "above_valence_band_eV": 0.64, "below_conduction_band_eV": 0.25}]}, "ground_state": {"method": "r²SCAN+rVV10", "program": "our DFT code", "energy_above_hull_meV_per_atom": 58, "magnetic_order": "none"}, "notes_on_the_results": {"notes": ["By its imaginary polar vibration the perfect crystal would distort at 0 K, and these numbers are for the undistorted form.", "Charges from +2 to 0 were calculated, in a supercell of 48 atoms whose images lie 11.9 Å apart. There, at one mean-value k-point, away from Γ, VASP relaxed nine defect structures with PBEsol, and then, with r²SCAN+rVV10, the best at each charge that the defect held. A relaxation stops, often at its first step in the second functional, once it is predicted to gain under 4 meV more in the first or 8 meV in the second, and that gain is counted. One that runs out of steps may have up to 50 meV left. The size correction (after Kumagai and Oba) uses a static permittivity taken as 51 to over 200 by axis. In our DFT code's perturbation theory with r²SCAN a polar vibration is imaginary, at 40i cm⁻¹, so the crystal has no static permittivity of its own, and that vibration is taken as real and very soft. Of two sites it is on the one that is lowest at a charge of +2, by 0.13 eV in PBEsol. Its other charges were started only there, and on another site its levels may differ.", "VASP then ran HSE06 on three of the defect's structures and on the perfect cell, with the atoms held. Those are the states that were stable in r²SCAN or might become so, and the hybrid hasn't tested any other charge. The valence-band top is the perfect cell's highest level, moved by r²SCAN's step from its k-point to the true top, and the gap of 0.9 eV is HSE06's by our DFT code. These values leave out spin–orbit coupling, which narrows the ground state's gap by 0.26 eV.", "As the Fermi level rises through the gap, the defect's charge goes from +2 to 0. (+2/0) lies 0.64 eV above the valence-band top and 0.25 eV below the conduction-band bottom. It takes more than one electron at once (negative U), and there the charge +1 lies 0.25 eV higher by a hydrogen-like estimate. No negative state was found to be stable in the gap.", "Counting from the valence-band top, the study from r²SCAN+rVV10's energies, in the same gap, has (+2/0) at 0.53 eV.", "At a charge of +2, one Ag atom nearby moves 1.5 Å away from the site, and then has 3 Te at 2.73 to 2.94 Å, 2 Ag at 2.89 to 3.04 Å and 1 Sn at 2.89 Å. At a charge of 0, one Sn atom nearby moves 1.3 Å away from the site, and then has 5 Te at 2.96 to 3.09 Å, while one other Sn atom moves 0.9 Å away from the site.", "It didn't settle on every site, so a lower one may have been missed. No run was made at a negative charge, since the search stops where PBEsol shows no level of the defect's own for more electrons, so such a state isn't ruled out."]}, "run_times": {"this_property": ["Our DFT code, r²SCAN single point, 2 runs (12 atoms): 11 s (30 k-points) and 23 s (100 k-points) on 4 vCPUs (AMD EPYC).", "Our DFT code, r²SCAN single point with band energies, 4 runs (12 atoms, 72 k-points): from 11 s (bands at 30 k-points) to 20 s (bands at 75 k-points) on 16 vCPUs (AMD EPYC), summing to 62 s.", "Our DFT code, r²SCAN single point with band energies (12 atoms, 70 k-points, bands at 4 k-points): 29 s on 4 vCPUs (Intel Xeon).", "Our DFT code, HSE06 single point with band energies (12 atoms, 48 k-points, bands at 9 k-points): 7.4 min on 16 vCPUs (Intel Xeon).", "Our DFT code, HSE06 single point (12 atoms, 48 k-points): 2.7 min on 16 vCPUs (AMD EPYC).", "Our DFT code, r²SCAN DFPT Γ-point phonons, permittivity and Born charges with their ground state (12 atoms, 72 k-points, 288-point k-mesh for the density and further k-points of its own for the field's response): 8.5 min on 16 vCPUs (Intel Xeon).", "pydefect, finite-size charge corrections, 10 runs: 2 s each on 4 vCPUs (Intel Xeon), summing to 20 s.", "Its runs, timed or not, include those on the perfect crystal, and the semilocal search for the defect's structures."]}}